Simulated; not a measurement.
{"title": "HCl breaking the Si–C back bond of (*C)₃Si(OH), on 4H-SiC(0001), with one OH on each top Si atom", "sort": "cleavage of a back bond", "process": "chemical etching, by neutral molecules or atoms in a vacuum, with no ions, light or solvent", "equation": "(*C)₃Si(OH) + HCl(g) → (*C)₂SiCl(OH) + *CH", "notation": "A star marks an atom that is bound to the rest of the solid, a dot a dangling bond, and (g) one molecule or atom in the gas.", "surface": "4H-SiC(0001), with one OH on each top Si atom.", "molecules": ["HCl, hydrogen chloride"], "series": [{"series": "A molecule breaks one of a surface atom's bonds (the proton's relay: none; the surface: 4H-SiC(0001), with one OH on each top Si atom; the site: 1; the bond: to *C (a back bond); the atom's end groups: (OH); the atom's bonds to the solid: 3)", "what_changes": "the etchant", "here": "HCl"}, {"series": "A molecule breaks one of a surface atom's bonds (the etchant: HCl; the proton's relay: none; the atom's end groups: (OH); the atom's bonds to the solid: 3; the kind of bond: one to the solid)", "what_changes": "the surface and its site, and where an atom has unlike bonds the one that breaks", "here": "4H-SiC(0001), with one OH on each top Si atom; site 1; (*C)₃Si(OH); bond to *C (a back bond)"}], "method": {"slab": "The slab was cut from the bulk crystal, with 4 bilayers and an H-capped back. The lowest bilayer and its H are held. The best arrangements from annealing with the learned potential PET-MAD-S were at most 0.01 eV lower in DFT. For this record DFT relaxed all but the 36 held atoms of the slab's 132 (Si₄₈C₄₈H₂₄O₁₂), in a periodic cell of 10.65 by 10.65 Å at 120° (0.98 nm²) that is 27.5 Å high. The cell's sides and the held atoms' places were set beforehand, with our DFT code, another plane-wave PAW code.", "dft": "Plane-wave PAW DFT in VASP 6.6.1, with a cutoff of 500 eV, the Γ point alone, Gaussian smearing of 0.01 eV and a dipole correction. Each gas is one molecule in a box, at the same cutoff. The PAW datasets are VASP's C_GW_new, Cl_h, H_GW, O_GW_new and Si, whose projectors are applied in real space on slabs. Structures were converged on r²SCAN+rVV10's own forces, to 0.03 eV/Å unless a doubt says otherwise, by our optimiser, in which a learned potential only chooses the next point. Each energy is then a single point from a fresh start, with its total moment held at a whole number. Where a closed shell on a slab had orbitals that polarise easily, or a narrow gap, a start with opposed moments was tried too, and a triplet if that won, if the gap was narrow or, in r²SCAN+rVV10, if one atom had filled and empty levels close together. A molecule with a small gap was tried at other total moments. Other methods began from r²SCAN+rVV10's moments, and on a slab kept an open shell's total. The lowest state is given, and that search can miss a lower one. The values in HSE06-D3(BJ), rev-vdW-DF2 and RPBE are such single points on r²SCAN+rVV10's structures, and not those methods' own minima or saddles. RPBE has no dispersion term, so can put a state that dispersion binds, as it does a large adsorbed molecule, far too high. Short launches in RPBE start each run, seed its spins, and print the charges of r²SCAN+rVV10's orbitals, which they then hold still. Their energies and forces, of which VASP can warn, aren't used. HSE06's exact exchange is on VASP's coarser grid (PRECFOCK = Fast), which by an estimate puts about 1% of such cases off by 0.02 to 0.05 eV, or over 10% of a small value.", "search": "Paths were searched with the potential PET-MAD (PET-MAD-S 1.6, learned from r²SCAN without spin), with D3(BJ) added. From 3 choices of reacting atoms it relaxed 186 poses with the bonds half made, tried to climb from 15 of them to saddles, and drove the bonds from 16 other starts, and found 21 paths, repeats included. 7 of the lowest paths were then tried in DFT. The record gives one that runs downhill from the gas if there is one, and otherwise the lowest, preferring those without side reactions. Each saddle has a negative curvature in DFT, and was followed down on both sides. A lower path, or another reaction altogether, may exist. Any barrier between the gas and the path's start wasn't searched for in DFT. Beside those counts, a second search from 29 new starts, with another learned potential, offered DFT two further paths. The lowest product was also sought by a second search, from new starts.", "clusters": "A value “on a cluster” is the slab's in HSE06-D3(BJ), plus the named method's less HSE06-D3(BJ)'s on C9H31ClO3Si8, which is cut from each structure around the reacting atoms, with H on its 27 cut bonds. A gas is its own cluster. Those runs are PySCF's, all-electron and scalar-relativistic (X2C), with density fitting and no counterpoise correction. The functionals are in x2c-TZVPPall with added diffuse functions, and the VV10 and rVV10 terms are evaluated on densities that were converged without them. Whatever the cluster leaves out, such as most of a molecule's binding by dispersion, stays the hybrid's. As a test of the cut, the change from r²SCAN+rVV10 to HSE06-D3(BJ) in the barrier differs by 0.02 eV between cluster and slab, or 0% of that value. In six steps of deposition, ωB97M-V's values on a cluster lay a mean 0.07 eV (6%) from its values on the whole slab in our DFT code, mostly binding more, and 0.19 eV (25%) for one adsorption.", "zero_point_terms": "They are harmonic, from the vibrations of 11 atoms at and around the reacting bonds, with all the others held. DFT's are from central differences of 0.03 Å, which soften the turning of an X–H, so that a free H₂'s or HF's reads up to about 200i cm⁻¹. "}, "known_errors": ["Where 17 saddles from the same search were set against experiments, mostly for small molecules on silicon and metals, r²SCAN+rVV10's energy from the gas was off by 0.38 eV on average (70% of their mean size), and too low in 16. Against seven measured activation energies of eliminations from silanes, halodisilanes and germanes in the gas, r²SCAN+rVV10 with zero-point terms was off by 0.18 eV on average (8%), and missed our mark on the changes between like reactions (0.28 eV off, or about 100% of their mean size). On those molecules ωB97M-V (7%) and CCSD(T) (5%) met our marks. The highest step of one atom's removal didn't predict the measured activation energies of eight whole etches of Si and SiO₂, and missed our mark. Three of those, all by halogens or their atoms, had a stage for which no path to a stable product was found, and the other five were off by 0.8 eV on average (about 80%). These checks, and any counts of repeated searches, are from calculations in our DFT code, another code. The quickest 26 of 28 steps that were searched afresh in both codes had the same sort of outcome, though in one a search found only a part of the path. Their r²SCAN+rVV10 barriers and other energies differed by a mean 0.018 eV (under 2%), and by at most 0.05 eV but for two reaction energies (0.13 and 0.28 eV), whose searches probably found different products. The other 2 weren't compared.", "In a random 44 steps with a whole barrier, a harder search from another seed moved that by a mean 0.04 eV (3%), and lowered no highest saddle by over 0.05 eV, but in two it found only a barrier 0.3 or 0.5 eV (5 or 48%) higher. Of eight with a partial or stray path, it lowered one by 1.05 eV (75% of those barriers' mean). Of 11 with no barrier, it gave a saddle in one. ", "Energies are electronic ones, extrapolated to no smearing, with no zero-point, thermal or entropy terms and no spin–orbit coupling. They hold for this slab and coverage, and the slab's size wasn't varied for this case."], "doubts": ["The full, ordered layer is an idealised ending. It ends on a hexagonally stacked bilayer, which is one of this polytype's two sorts of terrace."], "reacting_bonds": {"mechanism_searched": "The reacting Si atom gains Cl, and the C atom from which it parts gains H.", "site_and_mechanism": "directly", "bonds_to_form": ["Si85–Cl133", "C83–H134"], "bonds_to_break": ["Cl133–H134", "Si85–C83"]}, "outcome": "Two saddles were found on the path.", "values": [{"quantity": "barrier", "definition": "The energy of saddle 2 less that of the adsorbed complex. It's the path's largest rise from a minimum to a later saddle. The path itself starts 0.23 eV above the latter, and no barrier between those two was calculated.", "eV": {"r²SCAN+rVV10": 3.76, "HSE06-D3(BJ)": 3.9, "rev-vdW-DF2": 3.69, "RPBE": 4.26, "ωB97M-V on a cluster": 4.0}, "agreement": "The slab's 3 methods with dispersion span 0.21 eV, or 6% of r²SCAN+rVV10's value.", "zero_point_term_to_add_eV": {"r²SCAN+rVV10": 0.01}}, {"quantity": "saddle's energy from the gas", "definition": "The energy of saddle 2 less that of the reactants apart. It's negative where the saddle lies below the gas's level.", "eV": {"r²SCAN+rVV10": 3.41, "HSE06-D3(BJ)": 3.57, "rev-vdW-DF2": 3.39, "RPBE": 4.28, "ωB97M-V on a cluster": 3.69}, "agreement": "The slab's 3 methods with dispersion agree on the sign, and span 0.18 eV, or 5% of r²SCAN+rVV10's value. RPBE, without dispersion, has the same sign as r²SCAN+rVV10.", "zero_point_term_to_add_eV": {"r²SCAN+rVV10": 0.07}}, {"quantity": "reverse barrier", "definition": "The energy of saddle 2 less that of the path's end. It's the largest such rise on the way back from the path's end.", "eV": {"r²SCAN+rVV10": 0.66, "HSE06-D3(BJ)": 0.82, "rev-vdW-DF2": 0.62, "RPBE": 0.42, "ωB97M-V on a cluster": 0.86}, "agreement": "The slab's 3 methods with dispersion span 0.20 eV, or 30% of r²SCAN+rVV10's value.", "zero_point_term_to_add_eV": {"r²SCAN+rVV10": -0.06}}, {"quantity": "adsorption energy", "definition": "The energy of the adsorbed complex less that of the reactants apart. It's negative where the gas binds, before it reacts. Only places near the reacting sites were searched.", "eV": {"r²SCAN+rVV10": -0.34, "HSE06-D3(BJ)": -0.33, "rev-vdW-DF2": -0.3, "RPBE": 0.01, "ωB97M-V on a cluster": -0.31}, "agreement": "The slab's 3 methods with dispersion agree on the sign, and span 0.04 eV, or 12% of r²SCAN+rVV10's value.", "zero_point_term_to_add_eV": {"r²SCAN+rVV10": 0.06}}, {"quantity": "reaction energy", "definition": "The energy of the path's end less that of the reactants apart. It's negative where the step releases energy. The product is the minimum in which this path ends, and may not be the lowest.", "eV": {"r²SCAN+rVV10": 2.76, "HSE06-D3(BJ)": 2.75, "rev-vdW-DF2": 2.78, "RPBE": 3.86, "ωB97M-V on a cluster": 2.83}, "agreement": "The slab's 3 methods with dispersion agree on the sign, and span 0.03 eV, or 1% of r²SCAN+rVV10's value. RPBE, without dispersion, has the same sign as r²SCAN+rVV10.", "zero_point_term_to_add_eV": {"r²SCAN+rVV10": 0.13}}], "rate_constants": {"about": "log₁₀ of rates in s⁻¹ over one saddle at one site, by harmonic transition-state theory. Each takes its method's energies, and r²SCAN+rVV10's quantum vibrations of the atoms that the zero-point terms cover, with those under 50 cm⁻¹ raised to that. The spread is that of the methods with dispersion. It isn't the whole error, since tunnelling, other paths, anharmonic motion and the other atoms' entropy are left out. None is given where a barrier is too low for the theory, or from a molecule that the method binds by under 3kT. They haven't been checked against measurements, and aren't rates of growth or etching.", "tables": [{"of": "From the gas over saddle 2. It's for a free site and an ideal gas at 1 Torr, and holds while adsorbed molecules mostly desorb again. None is given where they would mostly fill the site.", "rates": [{"celsius": 25, "log10_per_second": {"r²SCAN+rVV10": -56.6, "HSE06-D3(BJ)": -59.2, "rev-vdW-DF2": -56.3, "RPBE": -71.3, "ωB97M-V on a cluster": -61.3}, "spread_in_decades": 5.0}, {"celsius": 250, "log10_per_second": {"r²SCAN+rVV10": -31.5, "HSE06-D3(BJ)": -32.9, "rev-vdW-DF2": -31.3, "RPBE": -39.8, "ωB97M-V on a cluster": -34.1}, "spread_in_decades": 2.8}, {"celsius": 600, "log10_per_second": {"r²SCAN+rVV10": -18.0, "HSE06-D3(BJ)": -18.9, "rev-vdW-DF2": -17.9, "RPBE": -23.0, "ωB97M-V on a cluster": -19.6}, "spread_in_decades": 1.7}]}, {"of": "From the adsorbed complex over saddle 2. The molecule can desorb instead, so this doesn't rank gases by how readily they react.", "rates": [{"celsius": 25, "log10_per_second": {"r²SCAN+rVV10": -52.0, "HSE06-D3(BJ)": -54.4, "rev-vdW-DF2": -50.9, "RPBE": null, "ωB97M-V on a cluster": -56.2}, "spread_in_decades": 5.3}, {"celsius": 250, "log10_per_second": {"r²SCAN+rVV10": -24.7, "HSE06-D3(BJ)": -26.1, "rev-vdW-DF2": -24.1, "RPBE": null, "ωB97M-V on a cluster": -27.1}, "spread_in_decades": 3.0}, {"celsius": 600, "log10_per_second": {"r²SCAN+rVV10": -10.2, "HSE06-D3(BJ)": -11.0, "rev-vdW-DF2": -9.9, "RPBE": null, "ωB97M-V on a cluster": -11.6}, "spread_in_decades": 1.7}]}, {"of": "Backwards from the path's end over saddle 2.", "rates": [{"celsius": 25, "log10_per_second": {"r²SCAN+rVV10": 2.6, "HSE06-D3(BJ)": -0.1, "rev-vdW-DF2": 3.4, "RPBE": 6.7, "ωB97M-V on a cluster": -0.7}, "spread_in_decades": 4.1}, {"celsius": 250, "log10_per_second": {"r²SCAN+rVV10": 7.2, "HSE06-D3(BJ)": 5.7, "rev-vdW-DF2": 7.6, "RPBE": 9.5, "ωB97M-V on a cluster": 5.3}, "spread_in_decades": 2.3}, {"celsius": 600, "log10_per_second": {"r²SCAN+rVV10": 9.7, "HSE06-D3(BJ)": 8.7, "rev-vdW-DF2": 9.9, "RPBE": 11.0, "ωB97M-V on a cluster": 8.5}, "spread_in_decades": 1.4}]}]}, "notes": ["Where two minima follow each other on the path, the saddle between them wasn't located. They can differ in conformation or in bonding.", "A separate search over sites and conformers found no product of this equation alone that lies more than 0.05 eV below this path's."], "states": {"about": "All of these are r²SCAN+rVV10's, unless a key names another method. An atom's number is its place in the cell, and a bonded neighbour is any atom within about 1.3 times the sum of the covalent radii, which at a saddle can be a mere contact. Energies count from the surface before the step, with any arriving gas far away. An imaginary wavenumber is from DFT's curvature along a direction that the optimiser's model gave, so its size is roughly a lower limit. Stiff vibrations are the harmonic ones above 1300 cm⁻¹, of the atoms around the reacting bonds alone. A slab's gap and edges are those of the whole thin slab at its k-points, surface states and underside included, so they aren't the material's own. Where a molecule has no bound empty level, its LUMO is a state of its box. The dipole is the whole cell's, and is positive where its positive end is on top. Bader's charges are from VASP's smooth valence density, in basins that critic2 found, and in tests lay up to 0.23 e from those of our DFT code (about 6% of Si's, and 10% of H's). ", "in_order": [{"state": "the surface before the step", "is": "a minimum", "lengths_Å": {"Si85–C83": 1.88}, "stiff_vibrations_per_cm": [3648], "bonded_neighbours_Å": {"C83": "Si95 1.87, Si85 1.88, Si86 1.88, Si71 1.89", "Si85": "O109 1.65, C73 1.87, C83 1.88, C82 1.88"}, "bader_charges_e": {"C83": -2.77, "Si85": 2.89}, "gap_eV": {"r²SCAN+rVV10": 2.78, "HSE06-D3(BJ)": 3.38}, "band_edges_from_the_vacuum_eV": {"r²SCAN+rVV10": {"highest_filled": -5.79, "lowest_empty": -3.01}, "HSE06-D3(BJ)": {"highest_filled": -6.29, "lowest_empty": -2.91}}, "dipole_e_Å": -0.86}, {"state": "the arriving gas", "is": "a molecule of HCl", "lengths_Å": {"Cl133–H134": 1.28}, "stiff_vibrations_per_cm": [2979], "bonded_neighbours_Å": {"Cl133": "H134 1.28", "H134": "Cl133 1.28"}, "bader_charges_e": {"Cl133": -0.3, "H134": 0.3}, "homo_lumo_gap_eV": {"r²SCAN+rVV10": 7.79, "HSE06-D3(BJ)": 8.3}}, {"state": "the adsorbed complex", "is": "a minimum off the path, the lowest that was found with the gas whole, which may lie at another site", "energy_eV": -0.34, "lengths_Å": {"Cl133–H134": 1.31, "H134–O113": 1.74, "Cl133–H112": 2.66}, "stiff_vibrations_per_cm": [2496, 3657], "bonded_neighbours_Å": {"H112": "O111 0.97", "O113": "H114 0.98, Si87 1.67", "Cl133": "H134 1.31", "H134": "Cl133 1.31"}, "bader_charges_e": {"H112": 0.66, "O113": -1.48, "Cl133": -0.43, "H134": 0.4, "sum over the atoms from the gas": -0.03}, "gap_eV": {"r²SCAN+rVV10": 2.78, "HSE06-D3(BJ)": 3.37}, "dipole_e_Å": -1.14}, {"state": "the path's start", "is": "a minimum", "energy_eV": -0.11, "lengths_Å": {"Si85–Cl133": 4.56, "C83–H134": 3.87, "Cl133–H134": 1.3, "Si85–C83": 1.88}}, {"state": "saddle 1", "is": "a saddle", "energy_eV": 2.68, "lengths_Å": {"Si85–Cl133": 3.56, "C83–H134": 1.37, "Cl133–H134": 1.81, "Si85–C83": 1.91}, "angles_deg": {"H134–Cl133–Si85": 31, "C83–Si85–Cl133": 63, "Cl133–H134–C83": 177, "Si85–C83–H134": 83}, "imaginary_wavenumber_per_cm": 786, "stiff_vibrations_per_cm": [3709], "bonded_neighbours_Å": {"C83": "H134 1.37, Si95 1.91, Si85 1.91, Si86 1.91", "Si85": "O109 1.64, C73 1.86, C82 1.87, C83 1.91", "Cl133": "none", "H134": "C83 1.37"}, "bader_charges_e": {"C83": -2.37, "Si85": 2.89, "Cl133": -0.56, "H134": 0.3, "sum over the atoms from the gas": -0.27}, "gap_eV": {"r²SCAN+rVV10": 2.42, "HSE06-D3(BJ)": 3.05}, "dipole_e_Å": -1.37, "other_bonds_since_the_reactants": "Si71–C83 parted"}, {"state": "intermediate 1", "is": "a minimum", "energy_eV": 2.24, "lengths_Å": {"Si85–Cl133": 4.1, "C83–H134": 1.12, "Cl133–H134": 3.02, "Si85–C83": 1.98}}, {"state": "intermediate 2", "is": "a minimum", "energy_eV": 2.36, "lengths_Å": {"Si85–Cl133": 4.12, "C83–H134": 1.12, "Cl133–H134": 3.14, "Si85–C83": 2.08}, "other_bonds_since_the_reactants": "Si85–H134 formed"}, {"state": "saddle 2", "is": "a saddle", "energy_eV": 3.41, "lengths_Å": {"Si85–Cl133": 2.96, "C83–H134": 1.11, "Cl133–H134": 2.77, "Si85–C83": 2.79}, "angles_deg": {"H134–Cl133–Si85": 35, "C83–Si85–Cl133": 77, "Cl133–H134–C83": 129, "Si85–C83–H134": 17}, "stiff_vibrations_per_cm": [2841, 3050], "bonded_neighbours_Å": {"C83": "H134 1.11, Si95 1.87, Si86 1.87, Si71 1.91", "Si85": "O109 1.61, H134 1.75, C73 1.83, C82 1.83", "Cl133": "none", "H134": "C83 1.11, Si85 1.75"}, "bader_charges_e": {"C83": -1.93, "Si85": 2.74, "Cl133": -0.64, "H134": -0.25, "sum over the atoms from the gas": -0.9}, "gap_eV": {"r²SCAN+rVV10": 2.2, "HSE06-D3(BJ)": 2.9}, "dipole_e_Å": -1.32}, {"state": "the path's end", "is": "a minimum", "energy_eV": 2.76, "lengths_Å": {"Si85–Cl133": 2.09, "C83–H134": 1.08, "Cl133–H134": 2.63, "Si85–C83": 2.92}, "stiff_vibrations_per_cm": [2811, 3150], "bonded_neighbours_Å": {"C83": "H134 1.08, Si86 1.86, Si95 1.86, Si71 1.88", "Cl133": "Si85 2.09", "H134": "C83 1.08"}, "bader_charges_e": {"C83": -2.01, "Si85": 2.84, "Cl133": -0.73, "H134": -0.11, "sum over the atoms from the gas": -0.85}, "gap_eV": {"r²SCAN+rVV10": 2.73, "HSE06-D3(BJ)": 3.33}, "dipole_e_Å": -0.94}]}, "structures": {"about": "Positions in Å of the reacting groups and the atoms that hold them, with the vacuum along +z. The minima and saddles are r²SCAN+rVV10's. The slab is periodic in its plane, so two bonded atoms may be printed a cell apart."}, "run_times": ["search for the step's paths with the learned potential PET-MAD and D3(BJ) (134 atoms): 4,932 s on 16 vCPUs (Intel Xeon).", "starts for a second search with the learned potential PET-MAD and D3(BJ) (134 atoms): 669 s on 8 vCPUs (AMD EPYC).", "searches for saddles and their ends with a learned potential, and not DFT (134 atoms): 68 s on one shared H100.", "single points on a second search's paths with the learned potential PET-MAD and D3(BJ) (134 atoms): 83 s on 4 vCPUs (AMD EPYC).", "search for the lowest product with the learned potential PET-MAD and D3(BJ) (134 atoms): 747 s on 16 vCPUs (AMD EPYC).", "first guesses at the step's saddles with the learned potential PET-MAD and D3(BJ) (134 atoms): 586 s on 16 vCPUs (AMD EPYC).", "relaxations with a learned potential, and not DFT (134 atoms): 65 s on one shared H100.", "checks of the proposed structures with the learned potential PET-MAD and D3(BJ) (134 atoms): 23 s on 8 vCPUs (AMD EPYC).", "single points of a molecule or a capped cluster in HSE06-D3(BJ), ωB97M-V, r²SCAN+rVV10, in a triple-zeta basis, in PySCF, 5 runs (50 to 52 atoms): 573 to 723 s each on 32 vCPUs (AMD EPYC).", "single points of a molecule or a capped cluster in HSE06-D3(BJ), ωB97M-V, r²SCAN+rVV10, in a triple-zeta basis, in PySCF (2 atoms): 6 s on 8 vCPUs (AMD EPYC)."]}